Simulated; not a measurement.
{"material": "amorphous SiO₂/largely crystalline HfO₂ with an oxide layer of 75% Eu and 25% Rb", "family": "dipole layers between amorphous silica and largely crystalline hafnia", "design": {"dopant": "Rb", "codopant": "Eu", "share": 75}, "added_cations_1e14_per_cm2": {"Eu": 5.44, "Rb": 1.81}, "method": "Learned potentials made this structure. NEP89 quenched the two films, and PET-MAD relaxed them, and then, with every mass set to 25 u, melted the middle of the stack at 5000 K, held it at 3200 K for 4.5 ps, cooled it to 1400 K in 9 ps and then to 100 K, and relaxed it. r²SCAN in VASP at 420 eV (PAW, Γ point, dipole correction) then relaxed it for up to 12 steps, towards 0.12 eV/Å. Atoms tagged 0 stayed where the potentials put them, and those tagged 2 moved as one body. A threshold shift is the vacuum step of a blank, which is the same stack with a layer of HfO₂, less this stack's. The learned potential is poor for open 4f shells, so it melted Y in place of Eu, and only the DFT relaxation tells the two apart. There Eu is trivalent, with its 4f electrons held in the core, so their levels are left out of the gap. Our DFT code has no PAW file of Eu, Gd or Yb with 4f in the core, so VASP calculated these cells. The undoped ones are our DFT code's.", "check_against_measurements": "This method missed its check: for six elements, differences between mean shifts were 0.32 V off, where 0.25 was allowed and predicting no change gives 0.44. That supports a large change's direction, and not its size. The other quantities are unchecked. No measured shift was compared for Eu. No measured shift was compared for Rb.", "limits": "There is no silicon channel, gate metal or fixed charge, and the layer was put at the interface by hand. The potentials have no explicit long-range electrostatics. PET-MAD's energies favour large dipoles more than r²SCAN's do, so it probably exaggerates differences between layers. The slab's free faces can set its gap. The melt's height is fixed by an assumed volume for each oxide, which the added thickness mostly repeats.", "note": "This is one small glass. Its step scatters from glass to glass by 0.6 to 1.2 V, depending on the layer, so only the mean of many is a prediction. A state's shares are of its weight inside VASP's PAW spheres, and another division would give other shares.", "zero_of_the_shifts": "The blank only adds HfO₂ to HfO₂, which should shift nothing, yet its vacuum step lies 0.26 ± 0.05 V from that of the stack with no layer, for an unknown cause. So the zero of these shifts is unsure by about that much, and those from the blank were mostly more negative than the measured ones.", "threshold_shift_of_all_cells_V": {"mean": -0.809, "standard_error": 0.083, "cells": 127, "mean_from_the_stack_with_no_layer": -0.547}, "r2SCAN": {"vacuum_step_hafnia_less_silica_eV": -2.271, "slab_gap_eV": 3.426, "highest_filled_state_shares": {"O": 0.95, "Si": 0.01, "Hf": 0.0, "Eu": 0.04, "Rb": 0.0}, "lowest_empty_state_shares": {"O": 0.27, "Si": 0.0, "Hf": 0.73, "Eu": 0.0, "Rb": 0.0}, "threshold_shift_V": 0.627, "largest_force_left_eV_per_angstrom": 0.145, "dopants": {"Eu": {"effective_coordination_number": 4.76, "oxygen_bond_angstrom": 2.277, "share_of_its_oxygens_on_Si": 0.42, "share_of_its_oxygens_on_Hf": 0.58}, "Rb": {"effective_coordination_number": 7.5, "oxygen_bond_angstrom": 3.09, "share_of_its_oxygens_on_Si": 0.56, "share_of_its_oxygens_on_Hf": 0.61}}, "Si_O_Si_bridges": 41, "oxygens_on_one_Si": 14, "O_O_bonds": 0}, "structure_from_the_learned_potentials": {"cell_angstrom": [10.5, 10.5, 29.0], "elements": "O Si Si O O Si Si O O Si O O Si O O O O O Si O O O O O O O O O Si O O Si O O O Si Si O O O Si O O O Si O O Si O O Si Si Si O Si O O O O Si O O Si Si Si O Si Si O O O O O O Hf O Hf Hf O O O O Hf Hf O Hf O O O O O O Hf Hf O O Hf Hf O O Hf O O Hf Hf O O O O Hf Hf O O Hf O O Hf O O O O O Hf O O Hf O Hf O Hf O O O O Hf O O O Hf O O O O Hf O O Eu Eu O Eu O O O Eu O O Eu Eu Rb Rb O O", "tags": "011101000001011010001111010101010000000011110111101000111001010111011001112211222121221112221211221122122221111211211122121212111222221211221121111111111111111111", "positions_angstrom": [[0.079, 10.281, 7.511], [5.697, 2.608, 13.986], [8.715, 3.831, 11.296], [5.547, 2.282, 12.375], [1.404, 2.57, 7.308], [6.91, 3.435, 8.952], [5.028, 10.358, 6.876], [2.867, 2.865, 5.197], [10.083, 4.404, 7.531], [9.795, 4.608, 5.92], [2.537, 8.238, 8.28], [4.52, 0.511, 10.807], [1.362, 2.436, 5.686], [0.025, 7.343, 12.528], [1.231, 1.526, 11.262], [9.0, 10.304, 5.352], [6.469, 4.949, 9.203], [5.268, 10.115, 8.455], [1.043, 3.939, 8.107], [8.203, 4.44, 5.568], [8.586, 9.123, 8.844], [5.581, 6.268, 11.511], [9.792, 10.352, 12.356], [0.823, 9.272, 9.852], [4.459, 1.349, 6.572], [9.446, 2.516, 11.941], [0.972, 0.906, 5.296], [6.698, 9.473, 10.643], [0.024, 10.211, 5.874], [9.749, 5.08, 11.225], [4.045, 9.175, 6.343], [4.897, 2.103, 10.914], [6.815, 3.069, 7.352], [0.403, 8.743, 5.353], [2.076, 5.134, 7.713], [9.358, 0.05, 8.564], [3.682, 5.298, 7.934], [0.218, 3.483, 5.159], [10.279, 6.094, 5.47], [7.656, 1.917, 5.233], [5.602, 6.118, 9.919], [5.667, 7.989, 16.087], [8.31, 3.354, 9.77], [1.16, 3.634, 9.693], [0.621, 7.326, 6.093], [0.76, 6.761, 10.032], [3.471, 2.804, 10.664], [5.177, 9.679, 10.016], [4.073, 8.666, 10.546], [2.228, 7.192, 5.882], [4.082, 7.82, 15.794], [4.264, 2.882, 6.043], [7.805, 0.562, 6.097], [8.265, 0.832, 7.643], [10.084, 1.136, 11.415], [5.889, 2.417, 9.704], [4.085, 5.656, 9.463], [6.435, 10.212, 6.093], [4.238, 3.925, 7.301], [10.07, 6.653, 11.138], [4.31, 6.599, 7.181], [8.632, 7.453, 10.8], [3.308, 7.849, 6.891], [1.904, 3.072, 11.034], [1.061, 7.961, 8.952], [9.611, 0.89, 9.888], [7.058, 3.302, 5.781], [7.632, 8.33, 9.866], [6.411, 7.424, 9.262], [5.545, 3.432, 5.164], [0.199, 7.421, 7.677], [1.913, 3.967, 12.351], [8.241, 9.908, 14.962], [6.274, 0.532, 16.841], [4.204, 3.755, 22.315], [0.322, 3.758, 23.79], [5.855, 0.622, 18.88], [8.456, 1.269, 15.761], [5.619, 5.51, 21.832], [3.09, 5.505, 22.027], [2.764, 0.254, 23.838], [0.279, 8.59, 15.044], [6.867, 2.004, 23.416], [1.399, 10.309, 14.945], [8.341, 5.506, 22.028], [6.868, 9.004, 23.416], [4.347, 0.504, 20.269], [2.118, 10.218, 13.22], [2.856, 3.743, 20.027], [8.013, 7.254, 23.839], [5.573, 3.758, 23.787], [5.617, 2.008, 21.83], [1.425, 5.184, 20.052], [1.619, 9.003, 23.417], [4.131, 1.862, 18.111], [9.599, 4.059, 20.003], [1.618, 5.504, 23.418], [4.205, 7.255, 22.317], [7.176, 2.355, 14.605], [3.844, 6.842, 14.519], [1.618, 2.004, 23.415], [0.322, 0.258, 23.789], [4.272, 9.726, 17.984], [9.456, 3.755, 22.316], [9.454, 7.257, 22.316], [0.322, 7.26, 23.792], [0.368, 2.009, 21.832], [7.089, 6.217, 19.174], [0.571, 5.402, 18.274], [9.377, 8.684, 13.534], [3.031, 8.434, 18.814], [3.091, 9.004, 22.028], [1.926, 7.08, 20.023], [6.455, 7.798, 20.147], [8.014, 0.254, 23.838], [0.959, 2.089, 18.618], [4.212, 0.574, 16.385], [8.904, 0.279, 17.537], [2.763, 7.252, 23.84], [3.09, 2.007, 22.026], [4.693, 1.562, 14.716], [8.34, 9.006, 22.027], [2.708, 1.688, 19.58], [2.764, 3.754, 23.841], [9.501, 7.341, 20.133], [9.454, 0.256, 22.314], [9.07, 6.95, 17.225], [9.227, 1.832, 18.88], [9.614, 0.18, 20.147], [4.203, 0.256, 22.315], [5.572, 0.259, 23.788], [0.369, 5.51, 21.833], [8.34, 2.006, 22.026], [5.572, 7.258, 23.791], [0.241, 9.103, 19.721], [0.369, 9.008, 21.831], [1.976, 10.116, 19.712], [1.037, 8.511, 17.969], [6.869, 5.504, 23.417], [5.619, 9.008, 21.833], [4.546, 7.497, 19.994], [1.568, 4.787, 15.593], [8.014, 3.754, 23.84], [9.03, 5.82, 18.905], [9.199, 2.838, 17.071], [5.12, 4.145, 14.197], [0.772, 6.841, 16.54], [2.966, 4.908, 13.962], [7.856, 7.489, 13.772], [7.593, 8.802, 16.753], [3.201, 7.237, 17.088], [7.271, 1.929, 19.232], [3.398, 9.337, 15.491], [0.843, 2.867, 16.506], [6.847, 9.26, 18.976], [10.402, 1.27, 15.12], [6.557, 5.799, 13.282], [2.375, 9.92, 11.149], [5.065, 4.653, 18.052], [5.642, 9.521, 13.304], [2.301, 1.208, 16.142], [7.546, 4.289, 12.276]]}, "structure_after_r2SCAN": {"cell_angstrom": [10.5, 10.5, 29.0], "elements": "O Si Si O O Si Si O O Si O O Si O O O O O Si O O O O O O O O O Si O O Si O O O Si Si O O O Si O O O Si O O Si O O Si Si Si O Si O O O O Si O O Si Si Si O Si Si O O O O O O Hf O Hf Hf O O O O Hf Hf O Hf O O O O O O Hf Hf O O Hf Hf O O Hf O O Hf Hf O O O O Hf Hf O O Hf O O Hf O O O O O Hf O O Hf O Hf O Hf O O O O Hf O O O Hf O O O O Hf O O Eu Eu O Eu O O O Eu O O Eu Eu Rb Rb O O", "tags": "011101000001011010001111010101010000000011110111101000111001010111011001112211222121221112221211221122122221111211211122121212111222221211221121111111111111111111", "positions_angstrom": [[0.079, 10.281, 7.511], [5.802, 2.662, 13.899], [8.694, 3.841, 11.33], [5.6, 2.388, 12.285], [1.404, 2.57, 7.308], [6.894, 3.44, 8.939], [5.028, 10.358, 6.876], [2.867, 2.865, 5.197], [10.083, 4.404, 7.531], [9.795, 4.608, 5.92], [2.537, 8.238, 8.28], [4.568, 0.51, 10.82], [1.362, 2.436, 5.686], [0.159, 7.273, 12.525], [1.232, 1.508, 11.194], [9.0, 10.304, 5.352], [6.452, 4.959, 9.166], [5.268, 10.115, 8.455], [1.043, 3.939, 8.107], [8.203, 4.44, 5.568], [8.615, 9.109, 8.853], [5.599, 6.231, 11.518], [9.875, 10.337, 12.261], [0.762, 9.25, 9.828], [4.459, 1.349, 6.572], [9.443, 2.516, 11.944], [0.972, 0.906, 5.296], [6.749, 9.501, 10.637], [0.024, 10.211, 5.874], [9.726, 5.086, 11.176], [4.045, 9.175, 6.343], [4.896, 2.112, 10.866], [6.815, 3.069, 7.352], [0.403, 8.743, 5.353], [2.076, 5.134, 7.713], [9.358, 0.05, 8.564], [3.682, 5.298, 7.934], [0.218, 3.483, 5.159], [10.279, 6.094, 5.47], [7.656, 1.917, 5.233], [5.612, 6.12, 9.922], [5.8, 7.838, 15.753], [8.25, 3.352, 9.823], [1.129, 3.618, 9.673], [0.621, 7.326, 6.093], [0.787, 6.739, 10.012], [3.459, 2.799, 10.659], [5.222, 9.691, 10.013], [4.166, 8.635, 10.555], [2.228, 7.192, 5.882], [4.193, 7.802, 15.539], [4.264, 2.882, 6.043], [7.805, 0.562, 6.097], [8.265, 0.832, 7.643], [10.094, 1.16, 11.368], [5.841, 2.417, 9.628], [4.085, 5.666, 9.469], [6.435, 10.212, 6.093], [4.238, 3.925, 7.301], [10.122, 6.632, 11.139], [4.31, 6.599, 7.181], [8.692, 7.54, 10.925], [3.308, 7.849, 6.891], [1.879, 3.038, 10.982], [1.059, 7.95, 8.937], [9.586, 0.932, 9.858], [7.058, 3.302, 5.781], [7.682, 8.339, 9.9], [6.485, 7.406, 9.309], [5.545, 3.432, 5.164], [0.199, 7.421, 7.677], [1.798, 3.942, 12.273], [8.354, 9.988, 14.685], [6.419, 0.49, 16.59], [4.409, 3.571, 22.008], [0.527, 3.574, 23.483], [6.042, 0.458, 18.61], [8.532, 1.254, 15.635], [5.824, 5.326, 21.526], [3.295, 5.32, 21.72], [2.969, 0.069, 23.531], [0.306, 8.635, 14.934], [7.072, 1.82, 23.109], [1.432, 10.346, 14.923], [8.546, 5.321, 21.721], [7.073, 8.819, 23.109], [4.524, 0.286, 19.995], [2.153, 10.325, 13.212], [3.05, 3.584, 19.765], [8.218, 7.069, 23.533], [5.778, 3.574, 23.481], [5.822, 1.824, 21.523], [1.628, 5.018, 19.759], [1.824, 8.818, 23.11], [4.318, 1.731, 17.929], [9.756, 3.856, 19.777], [1.823, 5.32, 23.111], [4.41, 7.071, 22.01], [7.272, 2.374, 14.501], [3.913, 6.915, 14.209], [1.823, 1.82, 23.109], [0.528, 0.073, 23.482], [4.455, 9.606, 17.71], [9.661, 3.571, 22.009], [9.66, 7.072, 22.009], [0.527, 7.075, 23.485], [0.573, 1.824, 21.525], [7.274, 6.054, 18.896], [0.736, 5.154, 17.992], [9.496, 8.682, 13.408], [3.235, 8.334, 18.568], [3.296, 8.82, 21.721], [2.109, 6.906, 19.684], [6.645, 7.648, 19.84], [8.219, 0.069, 23.532], [1.1, 1.952, 18.473], [4.33, 0.539, 16.19], [9.082, 0.199, 17.308], [2.968, 7.067, 23.533], [3.295, 1.822, 21.72], [4.77, 1.607, 14.578], [8.545, 8.821, 21.721], [2.871, 1.512, 19.356], [2.969, 3.57, 23.534], [9.708, 7.134, 19.834], [9.659, 0.071, 22.008], [9.243, 6.714, 16.97], [9.39, 1.694, 18.704], [9.788, -0.015, 19.886], [4.408, 0.071, 22.008], [5.777, 0.075, 23.482], [0.574, 5.325, 21.526], [8.546, 1.822, 21.719], [5.777, 7.074, 23.484], [0.42, 8.929, 19.434], [0.574, 8.824, 21.525], [2.143, 9.972, 19.468], [1.237, 8.442, 17.695], [7.074, 5.32, 23.11], [5.824, 8.824, 21.526], [4.739, 7.36, 19.7], [1.761, 4.779, 15.361], [8.219, 3.57, 23.533], [9.19, 5.595, 18.633], [9.267, 2.809, 16.971], [5.236, 4.179, 14.208], [0.929, 6.741, 16.249], [3.102, 4.923, 13.683], [8.07, 7.483, 14.024], [7.814, 8.573, 16.346], [3.381, 7.161, 16.84], [7.438, 1.743, 19.033], [3.538, 9.322, 15.298], [0.958, 2.918, 16.381], [7.009, 9.086, 18.661], [10.495, 1.296, 15.003], [6.583, 5.925, 13.383], [2.38, 9.85, 11.14], [5.189, 4.534, 17.687], [5.771, 9.701, 13.237], [2.419, 1.169, 16.081], [7.589, 4.35, 12.358]]}, "run_times": ["melt and quench of 2 cells with the learned potential PET-MAD, 64 runs (162 atoms): 2,958 to 5,435 s each on 4 vCPUs (AMD EPYC, Intel Xeon).", "r²SCAN relaxation in VASP, 127 runs (162 atoms): 1,085 to 6,194 s each on 16 vCPUs (AMD EPYC, Intel Xeon).", "HSE06 single point in VASP, 4 runs (162 atoms): 1,265 to 1,934 s each on 16 vCPUs (AMD EPYC, Intel Xeon)."]}